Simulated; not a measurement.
{"formula": "BaZrF6", "space_group": "R-3m", "property": "effective masses", "method": {"name": "r²SCAN without spin–orbit coupling or phonons, as the bare bands' conductivity masses, averaged over each edge's carriers at 300 K", "program": "The DFT code and BoltzTraP2 26.3.1"}, "notes": ["A carrier's mass is the harmonic mean over directions.", "The distance to the next band is the least at one k-point, among the states within 0.1 eV of the edge.", "Coordinates of k are in the reciprocal axes of the conventional cell.", "The remaining notes are on the crystal's structure and ground state.", "The gap of a halide in r²SCAN is typically 25 to 35% too narrow, by our tests."], "caution": "Some of these results are doubtful; see the notes after them.", "structure": {"cell": {"a": 7.546, "c": 7.553}, "sites": [["Ba", "3a", 0, 0, 0], ["Zr", "3b", 0, 0, 0.5], ["F", "18h", 0.1207, 0.8793, 0.6655]], "relaxed_in": "r²SCAN", "starting_structure": "a calculated one from the Alexandria database"}, "values": {"electron_mass_mₑ": 9.8, "electron_masses_by_direction_mₑ": {"in the ab plane": 10, "along c": 9.1}, "electron_density_of_states_mass_mₑ": 14, "effective_density_of_conduction_states_at_300_K_per_cm3": 1.3e+21, "conduction_bottom_at": "zone-boundary point k = (0.5, 0.5, 0)", "distance_to_the_next_conduction_band_eV": 0.0, "hole_mass_mₑ": 3.3, "hole_masses_by_direction_mₑ": {"in the ab plane": 2.4, "along c": 13}, "hole_density_of_states_mass_mₑ": 4.1, "effective_density_of_valence_states_at_300_K_per_cm3": 2.1e+20, "valence_top_at": "Γ", "distance_to_the_next_valence_band_eV": 0.37}, "ground_state": {"method": "r²SCAN", "program": "dft", "energy_above_hull_meV_per_atom": 45, "magnetic_order": "none"}, "notes_on_the_results": {"notes": ["The remaining notes are on the crystal's structure and ground state.", "The crystal lies 45 meV per atom above another structure of this formula, a measured one (COD 2106543) in space group P2_1/c."], "on_the_method": {"known_error": "We have no test on bands as narrow as its electrons' and holes', whose masses depend strongly on the functional, and whose real carriers often hop as small polarons."}}, "run_times": {"this_property": ["r²SCAN single point with band energies, 2 runs (8 atoms, 108 k-points): 9 s (bands at 65 k-points) and 11 s (bands at 218 k-points) on 4 vCPUs (Intel Xeon).", "r²SCAN single point with band energies, 2 runs (8 atoms, 108 k-points, bands at 320 k-points): 6 to 7 s each on 16 vCPUs (AMD EPYC).", "BoltzTraP2, band interpolation and Boltzmann transport (8 atoms, 6 bands, 247 irreducible k-points): 6 s on 4 vCPUs (AMD EPYC).", "Together these used 5.2 vCPU-minutes."]}}